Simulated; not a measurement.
{"formula": "CdAl4Sb4S", "space_group": "R3m", "property": "quasiparticle band gap", "method": {"name": "G₀W₀ from r²SCAN, without phonons or spin–orbit coupling, but for the values that name the coupling", "program": "dft", "known_error": "In our tests on 16 semiconductors with heavy atoms, none an oxide, G₀W₀ from r²SCAN missed the measured band gap by 0.2 eV on average without spin–orbit coupling, and by 0.13 with it."}, "notes": ["For the gap with spin–orbit coupling, each band edge is moved as the coupling moves it in r²SCAN.", "The DFT code gives the quasiparticle levels, and our own scripts extrapolate them in plane waves and k-points and interpolate them onto a denser mesh of k-points."], "structure": {"cell": {"a": 4.325, "c": 52.529}, "sites": [["Cd", "3a", 0, 0, 0], ["Al", "3a", 0, 0, 0.1961], ["Al", "3a", 0, 0, 0.3936], ["Al", "3a", 0, 0, 0.5973], ["Al", "3a", 0, 0, 0.7948], ["Sb", "3a", 0, 0, 0.1452], ["Sb", "3a", 0, 0, 0.5465], ["Sb", "3a", 0, 0, 0.744], ["Sb", "3a", 0, 0, 0.9475], ["S", "3a", 0, 0, 0.3504]], "relaxed_in": "r²SCAN+rVV10", "starting_structure": "a calculated one, made by putting other elements into a structure from the Materials Project or the Crystallography Open Database and relaxing it with the learned potential PET-OMat"}, "values": {"band_gap_eV": 1.56, "gap_type": "direct", "valence_top_at": "Γ", "conduction_bottom_at": "Γ", "least_direct_gap_eV": 1.56, "numerical_error_eV": 0.07, "quasiparticle_weight_at_valence_top": 0.78, "quasiparticle_weight_at_conduction_bottom": 0.79, "gap_between_the_same_states_in_r²SCAN_eV": 1.03, "gap_between_the_same_states_with_bare_exchange_eV": 5.9, "band_gap_with_spin_orbit_eV": 1.36, "least_direct_gap_with_spin_orbit_eV": 1.36}, "ground_state": {"method": "r²SCAN+rVV10", "program": "dft", "energy_above_hull_meV_per_atom": 16, "band_gap_eV": 0.99, "band_gap_with_spin_orbit_eV": 0.79, "magnetic_order": "none"}, "notes_on_the_results": {"notes": ["G₀W₀ starts from r²SCAN without rVV10, whose gap on this structure is 1.03 eV.", "On 49 k-points, with the screening and the empty bands cut off at 100 eV, G₀W₀'s gap is an unconverged 1.51 eV. Extrapolating the mesh, from 25 and 49 points, changes that by +0.05 eV. Extrapolating the basis, by runs with harder PAW files and cutoffs of up to 260 eV on a coarser mesh, and by a remainder that is fitted to higher cutoffs in small cells, changes it by 0.00 eV. The numerical error is about ±0.07 eV, mostly from the basis."]}, "run_times": {"this_property": ["G₀W₀@r²SCAN quasiparticle energies with their ground state, 4 runs (10 atoms): from 11 s (4 k-points, 693 bands, 100 eV screening cutoff) to 50 s (4 k-points, 1,442 bands, 165 eV screening cutoff) on 4 vCPUs (AMD EPYC), summing to 2.3 min.", "G₀W₀@r²SCAN quasiparticle energies with their ground state, 2 runs (10 atoms): 44 s (49 k-points, 693 bands, 100 eV screening cutoff) and 53 s (4 k-points, 2,777 bands, 260 eV screening cutoff) on 16 vCPUs (AMD EPYC).", "r²SCAN+rVV10 single point with band energies (10 atoms, 100 k-points, bands at 7 k-points): 14 s on 4 vCPUs (AMD EPYC).", "r²SCAN single point, 2 runs (10 atoms): 10 s (49 k-points) and 15 s (169 k-points) on 4 vCPUs (AMD EPYC).", "r²SCAN single point with band energies, 2 runs (10 atoms, 49 k-points): 8 s (bands at 3 k-points) and 13 s (bands at 28 k-points) on 4 vCPUs (AMD EPYC).", "r²SCAN+SOC single point with band energies (10 atoms, 49 k-points, with a search for the band edges over many further k-points): 13 s on 16 vCPUs (AMD EPYC).", "Together these used 42 vCPU-minutes."]}}